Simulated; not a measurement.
{"formula": "BaI2", "space_group": "Pnma", "property": "relaxed structure and ground state", "method": {"name": "r²SCAN", "program": "dft", "spin_orbit_shift_from": {"band gap": "r²SCAN+SOC", "formation energy": "r²SCAN+SOC"}, "in_general": "The crystal is relaxed with density functional theory in a plane-wave PAW code, using r²SCAN, a meta-GGA functional, with spin. DFT starts from a learned potential's guess (PET-MAD or PET-OMat) where that lies near the starting structure, and from the starting structure too where the guess goes far. A few collinear magnetic orders are tried wherever a moment survives, and the relaxation keeps the starting symmetry unless such an order lowers it. All this is at 0 K, for perfectly ordered crystals, without zero-point energy, spin–orbit coupling, a Hubbard U or long-range dispersion forces."}, "structure": {"cell": {"a": 8.976, "b": 5.36, "c": 10.778}, "sites": [["Ba", "4c", 0.2472, 0.25, 0.1165], ["I", "4c", 0.0238, 0.25, 0.8339], ["I", "4c", 0.1429, 0.25, 0.4283]], "relaxed_in": "r²SCAN", "starting_structure": "a measured one from the Crystallography Open Database", "before_relaxation": {"space_group": "Pnma", "cell": {"a": 8.922, "b": 5.304, "c": 10.695}, "sites": [["Ba", "4c", 0.2366, 0.25, 0.1215], ["I", "4c", 0.029, 0.25, 0.8387], ["I", "4c", 0.1393, 0.25, 0.4265]]}}, "values": {"volume_Å3_per_atom": 43.21, "density_g_per_cm3": 5.01, "formation_energy_eV_per_atom": -2.09, "cohesive_energy_eV_per_atom": 3.61, "band_gap_eV": 3.85, "least_direct_gap_eV": 3.85, "formation_energy_with_spin_orbit_eV_per_atom": -2.072, "band_gap_with_spin_orbit_eV": 3.52, "magnetic_order": "none"}, "measured": ["Measured at an unlisted temperature: a = 8.922 Å, b = 5.304 Å and c = 10.695 Å (Brackett et al., Journal of Physical Chemistry 67, 2132, 1963; COD 1527184). The relaxed volume is 2.5% larger. In the measured cell, the relaxed fractional coordinates put every atom within 0.11 Å of its measured place."], "notes_on_the_results": {"notes": ["Relaxed BaI₂: space group Pnma, 12 atoms in the primitive cell, 43.21 Å³ per atom, 5.01 g/cm³", "Neighbours: Ba has 9 I (7 at 3.49 to 3.66 and 2 at 4.11 Å). I1 has 5 Ba (1 at 3.65, 2 at 3.66 and 2 at 4.11 Å). I2 has 4 Ba (1 at 3.49, 2 at 3.50 and 1 at 3.58 Å).", "Formation energy: −2.090 eV per atom, from bcc Ba (space group Im-3m) and solid I₂ (space group Cmce).", "Magnetism: no moments survive from a start with parallel spins.", "Band gap (r²SCAN): 3.85 eV, direct, at Γ. The valence bands are as high at a point near k = (0.33, 0.2, 0), to within 0.01 eV. Here k is in the reciprocal axes of the conventional cell.", "Band gap in r²SCAN, with spin–orbit coupling: 3.52 eV, against 3.85 eV without it. With it the gap is direct, or nearly so.", "In r²SCAN the coupling raises the formation energy by 0.018 eV per atom, to −2.072."]}, "run_times": {"this_calculation": ["r²SCAN single point, 2 runs (12 atoms): 7 s (12 k-points) and 16 s (24 k-points, spin-polarised) on 4 vCPUs (AMD EPYC).", "r²SCAN relaxation (12 atoms, 24 k-points, 6 steps): 28 s on 4 vCPUs (AMD EPYC).", "r²SCAN relaxation (12 atoms, 90 k-points, 2 steps): 6 s on 16 vCPUs (AMD EPYC).", "r²SCAN single point with band energies (12 atoms, 24 k-points, bands at 59 k-points): 34 s on 16 vCPUs (Intel Xeon).", "r²SCAN single point with band energies (12 atoms, 24 k-points, bands at 14 k-points): 12 s on 4 vCPUs (AMD EPYC).", "r²SCAN+SOC single point with band energies, 2 runs (12 atoms, 12 k-points): 12 s (bands at 13 k-points) and 21 s (with a search for the band edges over many further k-points) on 16 vCPUs (AMD EPYC).", "Together these used 24 vCPU-minutes."]}}